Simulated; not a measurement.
{"formula": "In4(P2S6)3", "space_group": "P2_1/c", "property": "relaxed structure and ground state", "method": {"name": "LAK", "program": "VASP 6.6.1", "in_general": "The crystal is relaxed with density functional theory in VASP, a plane-wave PAW code, using LAK, a meta-GGA functional, with spin. DFT starts from a learned potential's guess (PET-MAD or PET-OMat) where that lies near the starting structure, and from the starting structure too where the guess goes far. A few collinear magnetic orders are tried wherever a moment survives, and the relaxation keeps the starting symmetry unless such an order lowers it. All this is at 0 K, for perfectly ordered crystals, without zero-point energy, spin–orbit coupling, a Hubbard U or long-range dispersion forces. VASP gives the energies, forces and stresses, and our own optimiser moves the atoms and the cell, with the stress corrected for the finite cutoff."}, "notes": ["Its formula, as written here, counts as 2 formula units."], "structure": {"cell": {"a": 7.021, "b": 10.692, "c": 18.567, "beta": 107.5}, "sites": [["In", "4e", 0.0029, 0.1489, 0.3241], ["In", "4e", 0.0012, 0.1795, 0.0117], ["P", "4e", 0.1656, 0.0093, 0.853], ["P", "4e", 0.1683, 0.5139, 0.6856], ["P", "4e", 0.1671, 0.0032, 0.5158], ["S", "4e", 0.24, 0.505, 0.5851], ["S", "4e", 0.2424, 0.5093, 0.9201], ["S", "4e", 0.2416, 0.1719, 0.9145], ["S", "4e", 0.249, 0.0163, 0.7588], ["S", "4e", 0.2462, 0.6559, 0.08], ["S", "4e", 0.2544, 0.6481, 0.4136], ["S", "4e", 0.255, 0.6734, 0.7428], ["S", "4e", 0.2591, 0.143, 0.2454], ["S", "4e", 0.2567, 0.1536, 0.5831]], "relaxed_in": "LAK", "starting_structure": "a measured one from the Crystallography Open Database", "before_relaxation": {"space_group": "P2_1/c", "cell": {"a": 6.842, "b": 10.528, "c": 18.266, "beta": 107.67}, "sites": [["In", "4e", 0.0017, 0.1505, 0.3237], ["In", "4e", 0.0024, 0.1801, 0.012], ["P", "4e", 0.1702, 0.008, 0.8538], ["P", "4e", 0.1697, 0.5129, 0.6851], ["P", "4e", 0.1706, 0.0023, 0.5161], ["S", "4e", 0.2454, 0.5045, 0.5837], ["S", "4e", 0.2462, 0.5104, 0.918], ["S", "4e", 0.2476, 0.1735, 0.9162], ["S", "4e", 0.2523, 0.0173, 0.7567], ["S", "4e", 0.2518, 0.6574, 0.0814], ["S", "4e", 0.259, 0.6532, 0.4138], ["S", "4e", 0.2588, 0.674, 0.7457], ["S", "4e", 0.261, 0.149, 0.2445], ["S", "4e", 0.2622, 0.155, 0.5847]]}}, "values": {"volume_Å3_per_atom": 23.74, "density_g_per_cm3": 3.05, "formation_energy_eV_per_atom": -0.522, "band_gap_eV": 2.08, "least_direct_gap_eV": 2.14, "magnetic_order": "none"}, "measured": ["Measured at an unlisted temperature: a = 6.842 Å, b = 10.528 Å, c = 18.266 Å and β = 107.67° (Diehl and Carpentier, Acta Crystallographica B 34, 1097, 1978; COD 2106499). The relaxed volume is 6.0% larger. In the measured cell, the relaxed fractional coordinates put every atom within 0.07 Å of its measured place."], "notes_on_the_results": {"notes": ["Relaxed In₄(P₂S₆)₃ (its formula unit is taken as In₂P₃S₉): space group P2_1/c, 56 atoms in the primitive cell, 23.74 Å³ per atom, 3.05 g/cm³", "Neighbours: In1 and In2 have 6 S at 2.59 to 2.85 Å [InS₆ octahedron, angles 79 to 107°]. P1, P2 and P3 have 3 S at 2.00 to 2.08 Å and 1 P at 2.24 Å. S1, S3 and S5 have 1 P at 2.06 to 2.08 Å and 2 In at 2.68 to 2.85 Å. S2, S4, S6, S7, S8 and S9 have 1 P at 2.00 to 2.02 Å and 1 In at 2.59 to 2.66 Å (P–S–In 99 to 108°). The shortest In–In distance is 3.86 Å.", "The strongest bonds, judged by their lengths, form layers, and the shortest contact between those is S–S at 3.86 Å.", "Formation energy: −0.522 eV per atom, from tetragonal In (space group I4/mmm), black P (space group Cmce; measured enthalpies usually start from red P or else from white P, which lies higher) and orthorhombic S₈ (space group Fddd).", "Magnetism: no moments survive from a start with parallel spins.", "Band gap (LAK): 2.08 eV, indirect, from the zone-boundary point k = (0.5, 0, 0) to Γ. The least direct gap is 2.14 eV, at Γ. Here k is in the reciprocal axes of the conventional cell."]}, "run_times": {"this_calculation": ["The learned potential PET-MAD, first guess at the structure, which DFT may not use (56 atoms): 12 s on 4 vCPUs (Intel Xeon).", "VASP, LAK single point (56 atoms, 4 k-points, spin-polarised, light settings): 15 min on 16 vCPUs (Intel Xeon).", "The learned potential PET-OMat, finite-difference Hessian to precondition DFT's relaxation, 2 runs (56 atoms): 17 to 29 s each on 4 vCPUs (AMD EPYC).", "VASP, LAK relaxation (56 atoms, 4 k-points, 9 steps): 70 min on 16 vCPUs (Intel Xeon).", "VASP, LAK relaxation (56 atoms, 20 k-points, 3 steps): 36 min on 32 vCPUs (Intel Xeon).", "VASP, LAK single point with band energies (56 atoms, 12 k-points, bands at 44 k-points): 1.7 h on 16 vCPUs (Intel Xeon).", "Together these used 70 vCPU-hours."]}}